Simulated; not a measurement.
{"material": "amorphous SiO₂/largely crystalline HfO₂ with an oxide layer of 75% Mo and 25% Ta", "family": "dipole layers between amorphous silica and largely crystalline hafnia", "design": {"dopant": "Ta", "codopant": "Mo", "share": 75}, "added_cations_1e14_per_cm2": {"Mo": 5.44, "Ta": 1.81}, "method": "Learned potentials made this structure. NEP89 quenched the two films, and PET-MAD relaxed them, and then, with every mass set to 25 u, melted the middle of the stack at 5000 K, held it at 3200 K for 4.5 ps, cooled it to 1400 K in 9 ps and then to 100 K, and relaxed it. r²SCAN at 500 eV (PAW, Γ point, dipole correction) then relaxed it for up to 12 steps, towards 0.12 eV/Å. Atoms tagged 0 stayed where the potentials put them, and those tagged 2 moved as one body. The undoped stacks' and crystalline oxides' values were calculated beforehand in the DFT code, with the same PAW files. A threshold shift is the vacuum step of a blank, which is the same stack with a layer of HfO₂, less this stack's.", "check_against_measurements": "This method missed its check: for six elements, differences between mean shifts were 0.32 V off, where 0.25 was allowed and predicting no change gives 0.44. That supports a large change's direction, and not its size. The other quantities are unchecked. No measured shift was compared for Mo.", "limits": "There is no silicon channel, gate metal or fixed charge, and the layer was put at the interface by hand. The potentials have no explicit long-range electrostatics. PET-MAD's energies favour large dipoles more than r²SCAN's do, so it probably exaggerates differences between layers. The slab's free faces can set its gap. The melt's height is fixed by an assumed volume for each oxide, which the added thickness mostly repeats.", "note": "This is one small glass. Its step scatters from glass to glass by 0.6 to 1.2 V, depending on the layer, so only the mean of many is a prediction. A state's shares are as the DFT code divides it among the atoms, and another division would give other shares.", "zero_of_the_shifts": "The blank only adds HfO₂ to HfO₂, which should shift nothing, yet its vacuum step lies 0.26 ± 0.05 V from that of the stack with no layer, for an unknown cause. So the zero of these shifts is unsure by about that much, and those from the blank were mostly more negative than the measured ones.", "threshold_shift_of_all_cells_V": {"mean": -0.42, "standard_error": 0.08, "cells": 127, "mean_from_the_stack_with_no_layer": -0.156}, "r2SCAN": {"vacuum_step_hafnia_less_silica_eV": -1.065, "slab_gap_eV": 2.711, "highest_filled_state_shares": {"O": 0.95, "Si": 0.0, "Hf": 0.04, "Mo": 0.01, "Ta": 0.0}, "lowest_empty_state_shares": {"O": 0.38, "Si": 0.03, "Hf": 0.0, "Mo": 0.59, "Ta": 0.0}, "threshold_shift_V": -0.495, "largest_force_left_eV_per_angstrom": 0.095, "dopants": {"Mo": {"effective_coordination_number": 3.87, "oxygen_bond_angstrom": 1.787, "share_of_its_oxygens_on_Si": 0.28, "share_of_its_oxygens_on_Hf": 0.44}, "Ta": {"effective_coordination_number": 5.88, "oxygen_bond_angstrom": 1.991, "share_of_its_oxygens_on_Si": 0.0, "share_of_its_oxygens_on_Hf": 1.0}}, "Si_O_Si_bridges": 43, "oxygens_on_one_Si": 10, "O_O_bonds": 0}, "structure_from_the_learned_potentials": {"cell_angstrom": [10.5, 10.5, 31.0], "elements": "O O Si O O O O Si Si O O Si O O O Si O O Si Si Si O O Si O O O Si O O Si Si O O O O O Si Si O O O Si Si O O Si O O Si O O O O O O O O O Si O Si Si O O O O Si Si O O Si O Hf O Hf O Hf Hf O O Hf Hf O O O O Hf O O O O O O O Hf O Hf O Hf O Hf O O Hf O O Hf O O O Hf O Hf O O O O O Hf O O O Hf O O O O Hf Hf O Hf Hf Hf O O O Hf O O O O O Hf Mo O Mo O O Mo Mo O O O O O Ta O O Mo O O O O O O O O O O O Ta O O Mo", "tags": "0111010001010011100100100000110011000100101011101110101000011010111101111122111211212222112221121111121221112222222211111211121212211212222112221111111111111111111111111111111", "positions_angstrom": [[2.293, 9.936, 7.436], [7.711, 0.532, 10.347], [7.439, 6.742, 12.346], [2.036, 4.765, 14.014], [10.026, 10.475, 7.642], [0.583, 9.901, 19.717], [7.614, 9.796, 6.333], [3.198, 8.731, 6.842], [0.568, 2.601, 8.91], [4.571, 4.501, 19.697], [9.346, 1.275, 5.545], [9.631, 6.564, 16.311], [1.461, 1.271, 8.917], [9.196, 4.045, 5.676], [7.644, 5.13, 12.686], [6.679, 5.688, 9.918], [8.863, 7.378, 11.915], [6.15, 9.936, 8.488], [1.002, 10.329, 8.336], [7.573, 4.132, 11.397], [3.392, 6.002, 7.718], [3.493, 7.612, 7.995], [1.507, 4.14, 17.036], [0.441, 7.893, 6.042], [5.853, 1.203, 6.527], [0.282, 7.858, 7.683], [1.754, 5.787, 7.785], [6.083, 5.442, 6.984], [6.524, 6.913, 10.978], [4.951, 0.313, 10.623], [0.398, 6.431, 8.494], [9.341, 2.633, 6.465], [6.053, 4.345, 10.715], [3.777, 2.589, 10.314], [2.081, 8.043, 5.77], [0.166, 2.857, 7.368], [4.703, 9.292, 6.36], [3.086, 4.025, 9.983], [6.062, 10.117, 6.872], [10.09, 9.16, 5.461], [5.704, 1.344, 15.74], [6.029, 2.026, 8.988], [1.018, 6.02, 14.108], [9.2, 10.286, 6.236], [0.838, 9.532, 9.732], [1.514, 3.756, 9.568], [0.779, 10.053, 11.267], [9.614, 5.577, 7.898], [10.068, 0.607, 11.554], [3.065, 4.163, 12.916], [9.7, 2.381, 9.733], [6.267, 6.156, 8.427], [8.803, 7.929, 15.949], [4.55, 5.86, 6.517], [3.127, 4.853, 11.419], [10.116, 6.56, 5.53], [7.469, 5.895, 6.211], [5.995, 3.833, 6.988], [8.076, 2.392, 7.445], [6.23, 0.556, 9.658], [2.663, 2.637, 12.618], [9.087, 5.544, 6.321], [8.914, 1.512, 10.846], [3.85, 4.76, 8.688], [0.556, 8.667, 12.035], [4.56, 9.075, 13.954], [8.209, 5.038, 10.144], [1.927, 7.455, 16.474], [6.465, 2.39, 7.47], [8.165, 2.677, 11.733], [0.302, 6.72, 10.071], [10.428, 7.248, 11.577], [10.03, 4.441, 21.621], [8.229, 0.448, 21.445], [4.667, 0.447, 23.53], [8.159, 1.709, 25.109], [8.741, 5.564, 17.168], [1.101, 5.882, 21.359], [3.019, 4.998, 18.477], [6.405, 2.86, 25.538], [9.952, 9.554, 21.928], [0.355, 2.973, 20.299], [9.906, 4.295, 24.006], [9.438, 2.95, 16.195], [4.667, 5.697, 23.524], [9.912, 0.419, 25.483], [1.156, 0.452, 23.525], [4.661, 6.957, 25.106], [9.474, 0.22, 14.894], [1.428, 4.656, 19.724], [9.915, 8.11, 25.536], [8.163, 8.425, 23.723], [4.664, 8.424, 23.717], [6.466, 9.789, 21.785], [6.281, 4.514, 21.776], [4.66, 1.709, 25.109], [7.417, 2.086, 21.034], [4.675, 6.003, 21.227], [5.701, 9.851, 19.167], [5.978, 3.064, 20.176], [2.936, 5.221, 21.917], [1.157, 1.71, 25.108], [6.672, 6.955, 21.44], [1.156, 3.176, 23.716], [1.159, 6.96, 25.103], [1.258, 1.907, 18.675], [3.393, 6.606, 19.592], [8.04, 3.802, 17.641], [6.416, 0.419, 25.48], [4.659, 3.171, 23.714], [2.909, 5.667, 25.468], [9.912, 9.547, 24.009], [8.155, 5.703, 23.526], [2.908, 4.29, 24.004], [8.157, 3.176, 23.718], [1.151, 5.7, 23.523], [1.929, 2.084, 21.11], [0.99, 7.37, 20.014], [9.669, 3.031, 18.587], [1.219, 0.329, 21.445], [4.789, 8.128, 20.658], [2.91, 8.107, 25.534], [2.845, 9.739, 21.954], [4.144, 8.233, 18.478], [4.209, 4.222, 16.778], [6.41, 5.667, 25.482], [8.324, 9.564, 19.91], [6.41, 8.109, 25.539], [4.557, 10.277, 21.004], [6.415, 9.542, 24.012], [8.167, 0.452, 23.527], [1.738, 10.493, 18.068], [8.14, 5.599, 21.204], [6.408, 4.294, 24.008], [0.482, 7.049, 17.105], [9.907, 2.861, 25.536], [2.91, 0.418, 25.476], [8.161, 6.957, 25.11], [2.908, 2.859, 25.534], [3.145, 9.779, 19.377], [2.443, 8.902, 16.986], [1.162, 8.427, 23.712], [9.906, 5.668, 25.478], [2.913, 9.543, 24.009], [3.703, 1.282, 11.693], [3.119, 6.592, 17.17], [5.614, 0.758, 17.302], [4.692, 1.656, 20.568], [4.76, 1.28, 12.984], [8.91, 9.825, 16.198], [5.2, 4.756, 15.438], [5.334, 6.491, 15.566], [6.76, 4.088, 15.86], [7.625, 0.107, 17.19], [2.241, 0.137, 11.752], [0.626, 6.204, 12.572], [9.925, 8.31, 20.379], [9.955, 1.512, 21.318], [10.163, 5.797, 14.966], [5.824, 8.531, 14.909], [6.739, 7.391, 13.617], [7.608, 4.47, 19.521], [3.89, 0.89, 17.586], [1.825, 7.233, 14.865], [6.392, 2.346, 18.196], [9.79, 6.96, 21.787], [10.323, 9.871, 17.29], [6.02, 7.315, 18.566], [7.079, 9.706, 14.819], [4.514, 4.308, 13.758], [5.248, 9.133, 16.673], [6.738, 8.29, 19.964], [1.311, 1.336, 16.285], [8.481, 7.133, 19.707], [0.495, 2.7, 17.04]]}, "structure_after_r2SCAN": {"cell_angstrom": [10.5, 10.5, 31.0], "elements": "O O Si O O O O Si Si O O Si O O O Si O O Si Si Si O O Si O O O Si O O Si Si O O O O O Si Si O O O Si Si O O Si O O Si O O O O O O O O O Si O Si Si O O O O Si Si O O Si O Hf O Hf O Hf Hf O O Hf Hf O O O O Hf O O O O O O O Hf O Hf O Hf O Hf O O Hf O O Hf O O O Hf O Hf O O O O O Hf O O O Hf O O O O Hf Hf O Hf Hf Hf O O O Hf O O O O O Hf Mo O Mo O O Mo Mo O O O O O Ta O O Mo O O O O O O O O O O O Ta O O Mo", "tags": "0111010001010011100100100000110011000100101011101110101000011010111101111122111211212222112221121111121221112222222211111211121212211212222112221111111111111111111111111111111", "positions_angstrom": [[2.293, 9.936, 7.436], [7.723, 0.507, 10.307], [7.413, 6.66, 12.336], [2.038, 4.7, 13.956], [10.026, 10.475, 7.642], [0.544, 9.834, 19.473], [7.614, 9.796, 6.333], [3.198, 8.731, 6.842], [0.568, 2.601, 8.91], [4.547, 4.449, 19.495], [9.346, 1.275, 5.545], [9.587, 6.57, 16.132], [1.461, 1.271, 8.917], [9.196, 4.045, 5.676], [7.608, 5.05, 12.662], [6.676, 5.648, 9.902], [8.846, 7.3, 11.948], [6.15, 9.936, 8.488], [1.002, 10.329, 8.336], [7.552, 4.07, 11.364], [3.392, 6.002, 7.718], [3.493, 7.612, 7.995], [1.467, 4.164, 16.848], [0.441, 7.893, 6.042], [5.853, 1.203, 6.527], [0.282, 7.858, 7.683], [1.754, 5.787, 7.785], [6.083, 5.442, 6.984], [6.515, 6.862, 10.966], [4.97, 0.308, 10.628], [0.398, 6.431, 8.494], [9.341, 2.633, 6.465], [6.04, 4.296, 10.668], [3.755, 2.548, 10.274], [2.081, 8.043, 5.77], [0.166, 2.857, 7.368], [4.703, 9.292, 6.36], [3.087, 3.992, 9.961], [6.062, 10.117, 6.872], [10.09, 9.16, 5.461], [5.682, 1.314, 15.566], [6.029, 2.026, 8.988], [1.01, 5.945, 14.004], [9.2, 10.286, 6.236], [0.836, 9.512, 9.716], [1.509, 3.758, 9.555], [0.763, 10.001, 11.259], [9.614, 5.577, 7.898], [10.062, 0.564, 11.538], [3.059, 4.116, 12.848], [9.705, 2.364, 9.736], [6.267, 6.156, 8.427], [8.783, 7.926, 15.699], [4.55, 5.86, 6.517], [3.135, 4.838, 11.378], [10.116, 6.56, 5.53], [7.469, 5.895, 6.211], [5.995, 3.833, 6.988], [8.076, 2.392, 7.445], [6.231, 0.555, 9.652], [2.627, 2.6, 12.552], [9.087, 5.544, 6.321], [8.917, 1.477, 10.833], [3.85, 4.76, 8.688], [0.513, 8.617, 12.021], [4.485, 8.983, 13.762], [8.199, 4.987, 10.124], [1.879, 7.44, 16.309], [6.465, 2.39, 7.47], [8.147, 2.625, 11.714], [0.266, 6.719, 10.051], [10.398, 7.197, 11.562], [10.002, 4.365, 21.423], [8.198, 0.369, 21.225], [4.635, 0.337, 23.306], [8.127, 1.599, 24.885], [8.69, 5.598, 17.012], [1.076, 5.817, 21.145], [2.976, 4.958, 18.307], [6.373, 2.75, 25.314], [9.924, 9.461, 21.698], [0.323, 2.895, 20.106], [9.873, 4.185, 23.783], [9.413, 2.99, 15.995], [4.634, 5.587, 23.301], [9.88, 0.309, 25.259], [1.123, 0.342, 23.302], [4.629, 6.847, 24.882], [9.363, 0.268, 14.665], [1.4, 4.581, 19.547], [9.882, 8.0, 25.312], [8.13, 8.315, 23.499], [4.632, 8.314, 23.494], [6.446, 9.706, 21.566], [6.255, 4.433, 21.565], [4.628, 1.599, 24.885], [7.386, 2.005, 20.823], [4.64, 5.931, 21.02], [5.662, 9.816, 18.958], [5.958, 3.011, 19.972], [2.905, 5.134, 21.7], [1.124, 1.6, 24.884], [6.617, 6.884, 21.22], [1.124, 3.066, 23.493], [1.126, 6.85, 24.879], [1.215, 1.874, 18.46], [3.345, 6.554, 19.436], [8.032, 3.807, 17.442], [6.383, 0.309, 25.257], [4.627, 3.061, 23.49], [2.876, 5.557, 25.244], [9.88, 9.437, 23.786], [8.123, 5.593, 23.302], [2.875, 4.18, 23.78], [8.124, 3.066, 23.495], [1.118, 5.59, 23.299], [1.901, 1.981, 20.881], [0.939, 7.282, 19.774], [9.656, 3.015, 18.384], [1.184, 0.231, 21.219], [4.751, 8.097, 20.435], [2.877, 7.997, 25.31], [2.815, 9.661, 21.735], [4.092, 8.204, 18.296], [4.167, 4.168, 16.638], [6.378, 5.557, 25.258], [8.286, 9.504, 19.678], [6.377, 7.999, 25.316], [4.529, 10.229, 20.811], [6.382, 9.432, 23.788], [8.135, 0.342, 23.304], [1.703, 10.484, 17.833], [8.106, 5.544, 21.006], [6.376, 4.184, 23.785], [0.426, 7.071, 16.936], [9.874, 2.751, 25.312], [2.877, 0.308, 25.253], [8.129, 6.847, 24.886], [2.876, 2.749, 25.31], [3.1, 9.767, 19.165], [2.403, 8.895, 16.771], [1.129, 8.317, 23.488], [9.873, 5.558, 25.254], [2.88, 9.433, 23.785], [3.672, 1.234, 11.67], [3.05, 6.577, 17.03], [5.592, 0.75, 17.134], [4.669, 1.6, 20.345], [4.698, 1.238, 12.982], [8.853, 9.823, 15.955], [5.158, 4.745, 15.318], [5.208, 6.479, 15.464], [6.734, 4.106, 15.709], [7.562, 0.056, 16.976], [2.225, 0.069, 11.736], [0.647, 6.11, 12.463], [9.89, 8.239, 20.142], [9.924, 1.42, 21.092], [10.14, 5.749, 14.832], [5.742, 8.502, 14.759], [6.691, 7.274, 13.603], [7.592, 4.424, 19.329], [3.868, 0.886, 17.397], [1.808, 7.188, 14.71], [6.387, 2.329, 17.993], [9.754, 6.896, 21.566], [10.275, 9.878, 17.027], [5.967, 7.272, 18.35], [6.996, 9.672, 14.602], [4.52, 4.238, 13.645], [5.169, 9.098, 16.494], [6.698, 8.236, 19.749], [1.286, 1.36, 16.069], [8.429, 7.071, 19.5], [0.466, 2.711, 16.844]]}, "run_times": ["melt and quench of 2 cells with the learned potential PET-MAD, 64 runs (175 atoms): 2,414 to 6,155 s each on 4 vCPUs (AMD EPYC, Intel Xeon).", "r²SCAN relaxation, 128 runs (175 atoms): 132 to 1,248 s each on 16 vCPUs (AMD EPYC, Intel Xeon).", "HSE06 single point, 4 runs (175 atoms): 655 to 1,782 s each on 16 vCPUs (AMD EPYC, Intel Xeon)."]}